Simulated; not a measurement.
{"formula": "K3La3CeSe8", "space_group": "R-3m", "property": "effective masses", "method": {"name": "r²SCAN+rVV10 without spin–orbit coupling or phonons, as the bare bands' conductivity masses, averaged over each edge's carriers at 300 K", "program": "The DFT code and BoltzTraP2 26.3.1"}, "notes": ["A carrier's mass is the harmonic mean over directions.", "The distance to the next band is the least at one k-point, among the states within 0.1 eV of the edge.", "A density-of-states mass gives the effective density of states at 300 K, and can lie under the conductivity mass where a band isn't parabolic.", "Spin–orbit coupling splits a degenerate valence top, and can make the holes' density-of-states mass lighter.", "Values are capped at 50 mₑ. A heavier mass is only rough, and the interpolation's noise can make it far too light.", "Coordinates of k are in the reciprocal axes of the conventional cell.", "The remaining notes are on the crystal's structure and ground state.", "r²SCAN leaves the 4f electron of trivalent Ce at the Fermi level, which can make an insulator a metal. A partly filled 4f shell has several states in r²SCAN, and a calculation can end in one that is up to 0.1 eV per atom above the lowest.", "The gap in r²SCAN+rVV10 is typically 20 to 30% too narrow, by our tests."], "caution": "Some of these results are doubtful; see the notes after them.", "values": {"electron_mass_mₑ": "over 50", "electron_masses_by_direction_mₑ": {"in the ab plane": "over 50", "along c": "over 50"}, "electron_density_of_states_mass_mₑ": 29, "effective_density_of_conduction_states_at_300_K_per_cm3": 3.8e+21, "conduction_bottom_at": "zone-boundary point k = (0, 0.5, 1)", "distance_to_the_next_conduction_band_eV": 0.15, "hole_mass_mₑ": 2.7, "hole_masses_by_direction_mₑ": {"in the ab plane": 2.1, "along c": 6.8}, "hole_density_of_states_mass_mₑ": 6.5, "effective_density_of_valence_states_at_300_K_per_cm3": 4.2e+20, "valence_top_at": "Γ", "distance_to_the_next_valence_band_eV": 0.0}, "structure": {"cell": {"a": 8.747, "c": 22.723}, "sites": [["K", "9d", 0.5, 0, 0.5], ["La", "9e", 0.5, 0, 0], ["Ce", "3a", 0, 0, 0], ["Se", "6c", 0, 0, 0.2614], ["Se", "18h", 0.1594, 0.8406, 0.0686]], "relaxed_in": "r²SCAN+rVV10", "starting_structure": "a calculated one from the Alexandria database"}, "ground_state": {"method": "r²SCAN+rVV10", "program": "dft", "energy_above_hull_meV_per_atom": 47, "magnetic_order": "none"}, "notes_on_the_results": {"notes": ["The conduction band comes within 0.02 eV of its bottom at Γ too.", "Electrons, whose edge lies at the zone-boundary point k = (0, 0.5, 1): 4600 mₑ in the ab plane and 20000 along c, with a harmonic mean of 6200. Their band comes within 0.02 eV of that edge at Γ, where the gap counts as direct. Their density-of-states mass, with all bands and valleys, is 28.5 mₑ. At the edge's own wavevector, the next band lies 0.15 eV higher. Among the states within 0.1 eV of the edge, that vertical distance is no smaller.", "Two bands meet at the valence top, to within 5 meV.", "HSE06 puts the conduction bottom at zone-boundary point k = (0, 0, 1.5), so the electrons' masses may differ from these.", "The conduction band may be cerium's 4f, which r²SCAN misplaces.", "The remaining notes are on the crystal's structure and ground state.", "Its Ce comes out tetravalent, with no moment, which is doubtful in a compound without N, O, F or Cl: in our tests Ce was trivalent in all 30 such compounds that had a gap and a measured structure, though most of their formulas ask for that. So the real crystal, if it exists, may have moments on Ce, and then a narrower gap or none, whatever the method's usual error."], "on_the_method": {"known_error": "We have no test on bands as narrow as its electrons', whose masses depend strongly on the functional, and whose real carriers often hop as small polarons."}}, "run_times": {"this_property": ["r²SCAN+rVV10 single point with band energies, 6 runs (15 atoms, 25 k-points): from 12 s (bands at 19 k-points) to 1.7 min (bands at 320 k-points) on 16 vCPUs, summing to 4.2 min.", "r²SCAN+rVV10 single point with band energies (15 atoms, 25 k-points, bands at 1 k-point): 12 s on 4 vCPUs (Intel Xeon).", "BoltzTraP2, band interpolation and Boltzmann transport (15 atoms, 16 bands, 400 irreducible k-points): 11 s on 4 vCPUs (Intel Xeon).", "Together these used 69 vCPU-minutes."]}}